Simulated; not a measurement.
{"formula": "AlGeBr5", "space_group": "Cc", "property": "relaxed structure and formation energy", "method": {"name": "r²SCAN+rVV10", "program": "dft"}, "notes": ["The hull is built from a list of measured and predicted phases of these elements, in the same method. Most of those were relaxed by a learned potential and then loosely by DFT, which in a few left the potential's cell as it was.", "A label such as Br1 counts that element's sites, in the structure's order.", "The formation energy is relative to fcc Al, diamond Ge and solid Br₂.", "Our list of phases has no other structure of this formula, so none was compared.", "The gap of a halide in r²SCAN+rVV10 is typically 25 to 35% too narrow, by our tests."], "caution": "Some of these results are doubtful; see the notes after them.", "structure": {"cell": {"a": 11.198, "b": 9.168, "c": 10.116, "beta": 116.74}, "sites": [["Al", "4a", 0, 0.1879, 0], ["Ge", "4a", 0.2522, 0.2087, 0.7304], ["Br", "4a", 0.0852, 0.3001, 0.5077], ["Br", "4a", 0.1273, 0.3124, 0.9101], ["Br", "4a", 0.1442, 0.0614, 0.2156], ["Br", "4a", 0.3382, 0.4479, 0.3204], ["Br", "4a", 0.4198, 0.1231, 0.5941]], "relaxed_in": "r²SCAN+rVV10", "before_relaxation": {"source": "a calculated one from the Alexandria database", "space_group": "Cc", "cell": {"a": 10.965, "b": 10.178, "c": 10.871, "beta": 118.07}, "sites": [["Al", "4a", 0, 0.1484, 0], ["Ge", "4a", 0.2295, 0.2498, 0.7226], ["Br", "4a", 0.0346, 0.3394, 0.5269], ["Br", "4a", 0.1274, 0.2847, 0.93], ["Br", "4a", 0.1561, 0.0233, 0.1921], ["Br", "4a", 0.3329, 0.4667, 0.3133], ["Br", "4a", 0.3981, 0.199, 0.5866]]}}, "values": {"formation_energy_eV_per_atom": -0.907, "energy_above_hull_meV_per_atom": 51, "cohesive_energy_eV_per_atom": 3.08, "band_gap_eV": 3.09, "gap_is_direct": false, "least_direct_gap_eV": 3.12, "density_g_per_cm3": 3.57, "volume_Å3_per_atom": 33.12, "magnetic_order": "none", "dimensions_of_bonding": 3, "is_polar": true, "nearest_neighbours_Å": {"Al–Br": 2.27, "Ge–Br": 2.34}, "neighbours": {"Al": "4 Br at 2.27 to 2.35 Å [AlBr₄ tetrahedron, angles 102 to 116°]", "Ge": "5 Br (1 at 2.34, 3 at 2.73 to 2.91 and 1 at 3.30 Å) [1 more Br at 3.52 Å]", "Br1": "1 Ge at 2.34 Å", "Br2, Br3 and Br5": "1 Al at 2.31 to 2.35 Å and 1 Ge at 2.73 to 2.91 Å (Al–Br–Ge 116 to 130°)", "Br4": "1 Al at 2.27 Å and 1 Ge at 3.30 Å (Al–Br–Ge 141°)"}, "lowest_mixture_of_other_formulas": [{"formula": "Al2GeBr8", "space_group": "C2/c", "share_of_atoms": 0.786, "formation_energy_eV_per_atom": -1.065, "structure_is_by_analogy": true}, {"formula": "GeBr2", "space_group": "P2_1/c", "share_of_atoms": 0.214, "formation_energy_eV_per_atom": -0.563, "structure_is_from": "the Materials Project"}], "energy_above_that_mixture_meV_per_atom": 51}, "notes_on_the_results": {"notes": ["DFT reaches this structure both by itself and after a learned potential has taken the relaxation's first steps. No distortion of lower symmetry was looked for, except any that an order of spins or orbitals brings, so the crystal may be unstable against one.", "The crystal's relaxation moved far from the starting structure.", "Through its 4 Br, Al shares corners with 4 Ge. Through its 5 Br, Ge shares corners with 4 Al.", "No moments survive from a start with parallel spins.", "The band gap is indirect, from Γ to a point near k = (0.2, 0, 0.22). At their nearest, the two edges' k-points lie 0.24 Å⁻¹ apart. The least direct gap lies at Γ. Here k is in the reciprocal axes of the conventional cell."], "on_the_method": {"known_error": "On compounds with a large volume per atom in our tests, it missed measured formation enthalpies by 0.06 eV per atom and volumes by 1.7% on average. Its competing phases and elements may have used any of our builds. Put on one zero, their energies agreed within 0.13 meV per atom in nine of ten, but about one magnetic run in fifty ended in another state."}}, "run_times": {"relaxation_and_ground_state": ["The learned potential PET-MAD, first guess at the structure, which DFT may not use (14 atoms): 14 s on 4 vCPUs (AMD EPYC).", "r²SCAN+rVV10 single point, 2 runs (14 atoms, 18 k-points, spin-polarised): 43 to 44 s each on 4 vCPUs (Intel Xeon).", "r²SCAN+rVV10 relaxation, 4 runs (14 atoms): from 6 s (16 k-points, 2 steps) to 33 s (18 k-points, 10 steps) on 16 vCPUs (Intel Xeon), summing to 71 s.", "r²SCAN+rVV10 single point with band energies, 2 runs (14 atoms, 30 k-points): 15 s (bands at 43 k-points) and 16 s (bands at 22 k-points) on 16 vCPUs (Intel Xeon).", "Together these used 34 vCPU-minutes."]}}